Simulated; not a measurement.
{"fragment": "SiH3OC(CH3)(CHC(CH3)(O))", "formula": "SiC5H10O2", "face": "Ru(10-11)", "about": "Part of a network of reactions for the thermal atomic layer deposition of Ru on itself. The slab was cut from the crystal at rev-vdW-DF2's lattice (a = 2.711, c = 4.276 Å), and is 6.5 Å thick, with its lowest 50% of atoms held. In rev-vdW-DF2 its surface energy is 10% above that of the lowest face that was tried, (0001). In rev-vdW-DF2's tests of this slab with Cl, CO and an adatom, a finer k-mesh than the energies' moved an energy of adsorption by up to 0.02 eV (1.0%), a wider cell (where the site was the same) by 0.008 eV (0.4%), and more held layers by 0.09 eV (4.8%), where the percentages are of those energies' mean size.", "method": "Plane-wave PAW DFT. rev-vdW-DF2 made the structures and vibrations, from starts that learned potentials proposed, and r²SCAN+rVV10, optB88-vdW and RPBE are single points on those structures. optB88-vdW is close kin to rev-vdW-DF2, so their agreement shows little, and RPBE has no dispersion, so it binds large fragments too weakly. A star marks what is adsorbed. Each fragment is alone in its cell on a clean face, where a film that grows is crowded and rough. Energies are electronic, with no zero-point energy unless they say so. The slab is Ru56, with its lowest 28 atoms held, in a cell of 0.93 nm² by 27.5 Å, with a dipole correction. Its k-mesh is 2×2 shifted for structures and 3×3 for energies, which are extrapolated from a Gaussian smearing of 0.2 eV. Each energy had a search for lower electronic states. rev-vdW-DF2's also tested for a magnet, and the other methods have spin only where it found one. Free molecules and solids were relaxed in rev-vdW-DF2 too, in cells and meshes of their own, and each method has one cutoff for them and the slab. Atoms count as bonded within 1.22 times the sum of their covalent radii plus 0.1 Å, and hollows of different stacking aren't told apart. Wavenumbers are with the slab held still, so by the reduced mass the stretch of a bond to one of its atoms is too low, by up to about half where that atom is much the lighter.", "search": "The learned potential PET-MAD relaxed 112 starts, which were made by bringing the free molecule down onto the face, so a form that lies behind a barrier isn't among them. It then tried 96 changes to the lowest. Another learned potential relaxed 144 more starts. DFT relaxed 4 of the proposed structures.", "known_errors": ["Against 9 binding energies of H, O and small molecules on Ru, Rh and Ir, derived from measurements, the mean absolute error was 0.33 eV (29% of the mean size) in rev-vdW-DF2, 0.49 (43%) in r²SCAN+rVV10, 0.33 (29%) in optB88-vdW and 0.29 (25%) in RPBE. In rev-vdW-DF2, all of them were too strong. RPBE's error is mostly that of NH₃ and two alkanes, which it binds too weakly or not at all. In rev-vdW-DF2, 7 differences between them of over 0.2 eV (0.61 on average) were 25% off, and 100% had the right sign. So rev-vdW-DF2 missed our pass mark (0.2 eV and 25%, with differences under 50% off and 85% right in sign). Trends between faces are barely tested. No measured case had a halogen, a precursor or a large ligand, or was on Mo or a compound.", "A random 75 early fragments were searched again, about three times as hard and from another seed. In rev-vdW-DF2 that found a state over 0.1 eV lower (3% of a mean formation energy) in 6 of them, by at most 0.8 eV. The larger ones among them had had about 50 to 65 starts on PET-MAD, where later ones have 112."], "first_starts_that_became_something_else_on_PET-MAD": {"SiH2OC(CH3)(CHC(CH3)(O))* + H*": 53, "SiHOC(CH3)(CHC(CH3)(O))* + 2 H*": 23, "SiOC(CH3)(CHC(CH3)(O))* + 3 H*": 13, "acac* + SiH* + 2 H*": 8}, "adsorption_energy_eV": {"reaction": "SiH3OC(CH3)(CHC(CH3)(O))(g) → SiH3OC(CH3)(CHC(CH3)(O))*", "rev-vdW-DF2": -1.14, "r²SCAN+rVV10": -1.37, "optB88-vdW": -1.21, "RPBE": -0.16, "range": "1.21 eV, 125% of their mean size (0.23 eV without RPBE)", "signs": "agree"}, "formation_energy_eV": {"reaction": "5 CH4(g) + 2 H2O(g) + SiH4(g) → SiH3OC(CH3)(CHC(CH3)(O))* + 9 H2(g)", "rev-vdW-DF2": 4.0, "r²SCAN+rVV10": 4.46, "optB88-vdW": 3.79, "RPBE": 6.04, "range": "2.25 eV, 49% of their mean size (0.67 eV without RPBE)", "signs": "agree"}, "desorption": {"about": "Whole, by detailed balance with an ideal gas, assuming that every collision sticks with no barrier, on 15 sites a nm². It may react sooner. The adsorbate's atoms vibrate harmonically on a rigid slab, with imaginary modes and those under 50 cm⁻¹ raised to that, which understates the entropy of what is loosely bound.", "°C": [200, 300, 400], "rev-vdW-DF2_zero_point_change_on_adsorbing_eV": -0.03, "free_energy_of_adsorption_at_10_Pa_eV": {"rev-vdW-DF2": [0.18, 0.46, 0.73], "r²SCAN+rVV10": [-0.04, 0.23, 0.51], "optB88-vdW": [0.12, 0.39, 0.66]}, "log10_rate_constant_per_s": {"rev-vdW-DF2": [5.8, 7.8, 9.2], "r²SCAN+rVV10": [3.4, 5.9, 7.6], "optB88-vdW": [5.1, 7.3, 8.7], "range": [2.4, 1.9, 1.6]}, "unbound_at_this_structure_or_too_weakly_bound_for_a_rate_in": ["RPBE"]}, "in_rev-vdW-DF2": {"bonded": "O to 1 Ru", "bonds_to_the_slab_Å": {"O6–Ru(s)": [2.07]}, "own_bonds_Å": {"C1–C5": 1.48, "C5–O6": 1.27, "C5–C7": 1.43, "C7–C9": 1.37, "C9–C10": 1.49, "C9–O14": 1.35, "O14–Si15": 1.68, "Si15–H16": 1.49, "Si15–H17": 1.48, "Si15–H18": 1.49}, "bader_charge_e": -0.08, "bader_charges_e": {"C1": -0.07, "C5": 0.81, "O6": -1.11, "C7": -0.03, "C9": 0.55, "C10": 0.03, "O14": -1.36, "Si15": 2.79}, "work_function_eV": {"clean": 5.2, "with_it": 3.46}, "d_band_centre_of_the_bonded_atoms_when_clean_eV": -1.37, "largest_move_of_a_slab_atom_Å": 0.09, "wavenumbers_cm-1": "16 31 34 66 76 98 105 109 151 165 173 224 286 330 366 417 477 516 575 602 690 709 744 783 877 926 931 933 962 981 989 999 1013 1167 1262 1287 1340 1355 1370 1407 1415 1422 1457 1564 2172 2180 2217 2508 2702 2941 2984 3027 3049 3079", "structure_Å": "C1 0.00 0.00 2.65; H2 -0.99 0.15 2.15; H3 0.83 0.25 1.91; H4 0.09 0.71 3.48; C5 0.15 -1.43 3.02; O6 0.00 -2.32 2.13; C7 0.51 -1.80 4.36; H8 0.56 -0.98 5.08; C9 0.83 -3.07 4.76; C10 0.87 -4.28 3.90; H11 1.49 -4.12 3.00; H12 1.26 -5.13 4.47; H13 -0.14 -4.52 3.52; O14 1.18 -3.32 6.04; Si15 1.30 -2.24 7.32; H16 -0.03 -1.60 7.58; H17 1.72 -3.08 8.47; H18 2.31 -1.19 7.02; Ru(s) -0.22 -2.32 0.08"}, "doubts": ["Some of these results are doubtful; see the notes after them."], "notes_on_the_results": {"doubts": ["In DFT 3 of its 4 starts didn't stay whole, and the lowest of those became acac* + SiH* + 2 H*, so this minimum may be a high and short-lived one, whose energy is no guide to how strongly the face binds it."]}, "run_times": ["a search for a fragment's poses with the learned potential PET-MAD (74 atoms): 868 s on 16 vCPUs (AMD EPYC).", "relaxations with a learned potential, and not DFT (74 atoms): 39 s on one shared H100.", "rev-vdW-DF2 relaxation of a slab, 5 runs (56 to 74 atoms): 27 to 905 s each on 16 vCPUs (AMD EPYC, Intel Xeon).", "rev-vdW-DF2 single point on a slab, with a search for lower electronic states, 3 runs (56 to 74 atoms): 24 to 397 s each on 16 vCPUs (Intel Xeon).", "r²SCAN+rVV10 single point on a slab, with a search for lower electronic states, 2 runs (56 to 74 atoms): 128 to 286 s each on 16 vCPUs (AMD EPYC, Intel Xeon).", "optB88-vdW single point on a slab, with a search for lower electronic states, 2 runs (56 to 74 atoms): 43 to 60 s each on 16 vCPUs (AMD EPYC).", "RPBE single point on a slab, with a search for lower electronic states, 2 runs (56 to 74 atoms): 32 to 59 s each on 16 vCPUs (AMD EPYC).", "rev-vdW-DF2 force constants of an adsorbate by finite differences in the DFT code, 3 runs (74 atoms): 677 to 2,865 s each on 16 vCPUs (Intel Xeon)."]}